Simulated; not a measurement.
{"formula": "LaCuIn4", "space_group": "Cmcm", "property": "optical response and colour of a metal", "method": {"name": "r²SCAN", "program": "dft", "known_error": "In our tests on 21 metals, its reflectance near 633 nm missed the measured one by 4 percentage points in the median, but by 19 to 28 in copper, TiN and AuAl₂, and in an earlier test by 38 in VN."}, "notes": ["The spectrum is that of independent particles, without local fields or spin–orbit coupling. The free electrons' damping isn't calculated, but taken as 0.1 eV. The transitions between bands are smeared by 0.1 eV, and their lifetimes, which would smooth peaks and dips, are left out.", "A reflectance is a flat surface's at normal incidence, and the colour is that of its mirror reflection in daylight. They and ε are means over polarisations. The film is free-standing and has that mean ε, and the sunlight is AM1.5G. The sphere is far smaller than the wavelength, and a value for a range is a mean over photon energy.", "r²SCAN misplaces the f levels of La, so the transitions from or to them are unreliable.", "The lowest plasmon is taken as the first energy at which ε₁ rises through zero with an ε₂ under 2, or under 5 if that zero is sharp. The strongest peak of energy loss can lie far higher. Over 8 eV ε₁ often grazes zero, so the plasmon can be many eV wide, and another zero could have counted. Its energy hasn't been tested against measurement."], "structure": {"cell": {"a": 4.5, "b": 17.284, "c": 7.329}, "sites": [["La", "4c", 0, 0.3868, 0.25], ["Cu", "4c", 0, 0.7282, 0.25], ["In", "4a", 0, 0, 0], ["In", "4c", 0, 0.5768, 0.25], ["In", "8f", 0, 0.1869, 0.0485]], "relaxed_in": "r²SCAN", "starting_structure": "a calculated one from the Alexandria database"}, "values": {"unscreened_plasma_energy_of_free_electrons_eV": 4.16, "least_unscreened_plasma_energy_over_polarisations_eV": 3.68, "polarisation_of_plasmon_and_onset": "along a", "lowest_plasmon_eV": 11.9, "interband_onset_eV": null, "reflectance_percent": {"450 nm": 62, "550 nm": 64, "633 nm": 67, "650 nm": 67}, "permittivity_at_633_nm": {"ε1": -12, "ε2": 23}, "interband_ε2": {"0.5 eV": 124, "0.75 eV": 75, "1 eV": 49, "1.25 eV": 38, "1.5 eV": 32, "2 eV": 22, "3 eV": 14, "5 eV": 5.9}, "plasmonic_quality_−ε1/ε2_at_633_nm": 0.51, "colour_CIELAB": {"L*": 84, "a*": 2, "b*": 2, "C*": 2}, "sunlight_absorbed_by_an_opaque_piece_percent": 31, "daylight_through_a_10_nm_film_percent": 20, "width_of_hyperbolic_range_eV": 0.0, "absorption_of_a_small_sphere_in_water_um2_per_um3": {"400 to 700 nm": 13, "700 to 1350 nm": 3.7}, "mean_interband_ε2_from_800_to_2500_nm": 58}, "ground_state": {"method": "r²SCAN", "program": "dft", "energy_above_hull_meV_per_atom": 1, "magnetic_order": "none"}, "notes_on_the_results": {"notes": ["The free electrons' plasma energy is 4.16 eV (4.5 along a, 3.7 along b and 4.2 along c). The plasmon is given for light polarised along a, where the crystal conducts best. With the transitions between bands, the lowest plasmon lies at 11.90 eV, where that polarisation's ε₁ rises through zero and ε₂, with the free electrons' part, is 0.27.", "For light polarised along a, the ε₂ of the transitions between bands is already over 1 at 0.3 eV, the lowest energy that is looked at, so no onset is given. A clear window, in which it stays under 1 just above the plasmon, is looked for only where the plasmon lies under 5 eV.", "At 633 nm, depending on the polarisation, it reflects 66% along a, 70% along b and 63% along c, a contrast of 7 points.", "The absorption of a small sphere of it in water has no strong, clear peak between 0.5 and 5 eV, but rises to 83 μm² per μm³ by 5 eV. The sphere's plasmon needs ε₁ near −3.5 and a small ε₂."]}, "run_times": {"this_property": ["r²SCAN single point with independent-particle optics (12 atoms, 240 k-points, 120-point k-mesh for the optics, 188 bands, k·p interpolation between the k-points): 2.2 min on 4 vCPUs (AMD EPYC)."]}}